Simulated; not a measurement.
{"formula": "CrGeON", "space_group": "Pmc2_1", "property": "orbital make-up of the electronic states", "method": {"name": "r²SCAN, with Löwdin's projections of the states", "program": "our DFT code", "known_error": "In our tests on 61 crystals, our DFT code and VASP agreed within 0.05 eV on a centre and 1 point on a share nine times in ten, but another choice of orbitals often changes a share by 10 to 60% of itself, and typically moves a centre by 0.1 eV, or by 0.3 for an early metal's d and 0.7 for a metal's p."}, "notes": ["Our DFT code projects the states on free atoms' orbitals, made orthogonal by Löwdin's method, and our own script averages over energy, so counts and shares are approximate.", "A shell's centre is the mean energy of the middle 80% of its filled states, over all its element's atoms, and its marks are the means around their 10% and 90% points. Its count includes its share of the bonds, so a formally empty shell has one too.", "What a shell has below the lowest energy that is counted, as in the 2s bands of N, O and F, is left out, so its count can be short.", "Energies are from the valence-band top, and states are counted down to −12 eV, or −17 for Ge 4s. A shell may have gaps between its marks, so its centre is a mean and needn't be a level. Weight in a distant band can pull a mark far out, and the centre too.", "The shares of the highest filled and the lowest empty state are means over any states that are degenerate with them. Those within 0.3 eV can differ, since a flatter band nearby can outweigh that state.", "The remaining notes are on the crystal's structure and ground state.", "r²SCAN can choose the wrong magnetic order, or give one to a crystal that really has none."], "caution": "Some of these results are doubtful; see the notes after them.", "values": {"filled_shells": {"Cr 3d": {"electrons_per_atom": 4.8, "centre_eV": -0.81, "lower_mark_eV": -3.1, "upper_mark_eV": -0.2}, "Ge 4s": {"electrons_per_atom": 0.7, "centre_eV": -9.82, "lower_mark_eV": -16.2, "upper_mark_eV": -5.2}, "Ge 4p": {"electrons_per_atom": 1.1, "centre_eV": -5.95, "lower_mark_eV": -8.4, "upper_mark_eV": -3.4}, "O 2p": {"electrons_per_atom": 5.0, "centre_eV": -4.53, "lower_mark_eV": -8.4, "upper_mark_eV": -2.7}, "N 2p": {"electrons_per_atom": 4.4, "centre_eV": -4.45, "lower_mark_eV": -7.6, "upper_mark_eV": -2.3}}, "shares_within_0.3_eV_of_the_valence_band_top_percent": {"Cr 3d": 81, "N 2p": 8, "O 2p": 2, "Ge 4p": 1, "the rest": 8}, "shares_within_0.3_eV_of_the_conduction_band_bottom_percent": {"Cr 3d": 51, "Ge 4p": 4, "N 2p": 3, "O 2p": 2, "Ge 4s": 1, "the rest": 40}, "shares_of_the_highest_filled_state_percent": {"Cr 3d": 79, "N 2p": 2, "Ge 4p": 1, "O 2p": 1, "the rest": 17}, "shares_of_the_lowest_empty_state_percent": {"Cr 3d": 54, "N 2p": 4, "Ge 4p": 4, "O 2p": 2, "Ge 4s": 1, "the rest": 36}}, "structure": {"cell": {"a": 3.028, "b": 7.076, "c": 5.067}, "sites": [["Cr", "2a", 0, 0.0302, 0], ["Ge", "2b", 0.5, 0.3608, 0.3675], ["O", "2b", 0.5, 0.416, 0.7098], ["N", "2a", 0, 0.2245, 0.2941]], "relaxed_in": "r²SCAN", "starting_structure": "a calculated one from the Open Quantum Materials Database"}, "ground_state": {"method": "r²SCAN", "program": "our DFT code", "energy_above_hull_meV_per_atom": 569, "magnetic_order": "antiferromagnetic"}, "notes_on_the_results": {"notes": ["The rest of the states lies in shells that aren't named, such as most elements' outer s, or in no orbital, as between the atoms. At the conduction-band bottom it is so large that the named shells are a poor description. Most metals' empty p shells aren't projected on, so their neighbours' counts and shares take in part of that weight.", "The remaining notes are on the crystal's structure and ground state.", "The crystal's relaxation moved far from the starting structure.", "Without a U, the gap in r²SCAN of a compound with moments on an open d shell can be several times too narrow."]}, "run_times": {"this_property": ["Our DFT code, r²SCAN single point with density of states (16 atoms, 120 k-points, 792-point k-mesh for the density of states, spin-polarised): 85 s on 16 vCPUs (AMD EPYC)."]}}